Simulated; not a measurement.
{"material": "amorphous Si₇₉K₂₁ oxide", "nominal_atomic_percent": {"K": 7.82, "O": 62.76, "Si": 29.42}, "how_its_cells_were_made": "The learned potential PET-MAD-S 1.6 cooled 6 melts of about 102 atoms (starting temperature 4200 to 4400 K) at 93 to 97 K/ps, with its pressure corrected to DFT's, to 45% of their starting temperature, and then to 300 K in a few ps. VASP, in r²SCAN+rVV10 without spin, then relaxed each glass's atoms and volume at 0 K. Springs kept the hot anions from pairing. So fast a quench leaves more disorder than a real glass has, and the composition may really crystallise or unmix.", "cell": "Number 6 of 6. One cell's values scatter about the glass's.", "atoms_in_the_cell": {"K": 8, "O": 64, "Si": 30}, "structure": {"method": "A learned potential's quench, last relaxed in r²SCAN+rVV10 by our DFT code.", "cubic_cell_side_angstrom": 11.597, "positions_angstrom": {"K": [[7.74, 2.77, 3.64], [2.05, 5.2, 7.4], [10.44, 5.1, 6.55], [0.94, 8.7, 6.15], [0.74, 10.33, 11.46], [6.59, 5.72, 1.26], [9.11, 6.34, 3.48], [9.91, 2.1, 8.45]], "O": [[0.54, 3.51, 11.52], [3.41, 0.87, 8.73], [9.99, 11.55, 5.24], [8.87, 4.36, 1.82], [9.71, 4.09, 10.83], [5.1, 0.32, 6.78], [6.09, 3.48, 5.67], [5.75, 6.01, 6.19], [9.67, 1.99, 0.79], [10.18, 11.22, 1.88], [7.8, 10.68, 10.7], [3.53, 2.18, 3.35], [10.38, 1.78, 3.33], [5.65, 10.17, 0.75], [6.61, 5.24, 3.75], [7.1, 11.2, 8.23], [0.52, 1.21, 1.29], [1.89, 4.22, 3.36], [5.01, 3.69, 8.09], [8.62, 9.24, 1.24], [3.68, 10.0, 8.11], [7.42, 0.24, 5.62], [7.46, 4.63, 7.6], [1.2, 1.84, 7.7], [4.1, 4.62, 4.57], [0.56, 1.23, 5.14], [10.17, 8.82, 10.56], [3.33, 9.07, 1.55], [11.56, 4.37, 8.96], [3.26, 7.96, 9.76], [1.05, 6.04, 5.07], [7.61, 0.05, 1.51], [3.49, 10.36, 10.86], [2.5, 6.88, 2.95], [2.75, 3.25, 9.33], [3.79, 5.45, 9.69], [0.16, 5.88, 2.41], [8.34, 10.31, 3.65], [6.37, 6.76, 8.65], [2.6, 0.13, 6.33], [5.5, 7.05, 10.91], [7.03, 2.02, 7.59], [7.44, 3.08, 0.03], [5.58, 9.19, 9.75], [9.99, 7.21, 1.02], [0.09, 5.92, 11.19], [3.7, 0.11, 1.61], [6.02, 0.89, 11.09], [5.3, 2.33, 1.49], [2.78, 2.39, 0.77], [10.25, 7.81, 5.26], [7.79, 8.73, 8.95], [8.23, 6.94, 6.68], [3.24, 6.61, 0.46], [7.82, 7.53, 11.06], [9.6, 10.64, 8.81], [2.56, 2.82, 5.66], [5.07, 3.35, 10.7], [10.23, 8.26, 7.85], [0.55, 9.74, 8.96], [8.49, 9.55, 6.22], [1.34, 1.31, 10.38], [9.9, 2.61, 5.81], [1.02, 7.9, 1.02]], "Si": [[4.0, 9.4, 9.6], [6.64, 7.86, 9.86], [4.21, 3.91, 9.47], [6.0, 2.42, 0.01], [10.59, 1.2, 1.85], [3.97, 6.76, 10.61], [1.37, 5.79, 3.56], [2.13, 1.79, 9.04], [8.05, 10.29, 9.13], [11.28, 4.49, 10.5], [5.67, 4.93, 4.94], [10.56, 1.48, 4.95], [3.82, 1.73, 1.82], [9.14, 8.23, 0.07], [6.67, 0.53, 7.03], [6.96, 6.18, 7.29], [8.71, 10.58, 2.1], [8.59, 10.77, 5.19], [9.33, 8.15, 6.47], [4.05, 10.33, 0.81], [3.72, 11.49, 7.48], [3.03, 3.47, 4.22], [11.51, 6.67, 1.01], [1.29, 2.15, 0.2], [10.64, 9.34, 9.01], [6.76, 11.22, 0.18], [6.39, 3.46, 7.25], [1.73, 1.51, 6.18], [8.98, 3.47, 0.55], [2.56, 7.62, 1.52]]}}, "density": {"method": "The volume that VASP's r²SCAN+rVV10 gave after the learned potential's quench.", "known_error": "It was 4% from the measured density (root mean square) in 45 oxide glasses and dense films.", "g_per_cm3": 2.32}, "thermal_conductivity": {"method": "Calculated by the harmonic theory of Allen and Feldman, in r²SCAN+rVV10 without spin, by our plane-wave PAW DFT code. That relaxed the cell's atoms again at its volume, to 0.003 eV/Å, and found its force constants by perturbation theory, at 500 eV and Γ. They were interpolated to 4×4×4 wavevectors, with the long-ranged forces of the Born charges. A mode's diffusivity sums its couplings to the others by the heat flux, and we gave that sum's delta function a Gaussian's standard deviation of 1.4 meV, which is four spacings of the lower half of the modes. The modes have Bose–Einstein statistics, and the structure is frozen at every temperature. Anharmonicity, the long free paths of sound waves, any electrons' heat and a film's interfaces are left out.", "known_error": "It usually reads low, and it failed its check on films. For about 55 bulk oxide glasses at room temperature, it gave a median 0.8 of the measured value, and 0.65 to 1.1 for eight in ten. About a quarter of those were measured as diffusivities, which we multiplied by our own heat capacities. For 19 oxide and nitride films the median was 0.8 too, but that range was 0.5 to 1.6, and it predicted the changes between one laboratory's films no better than assuming none. In–Zn and In–Ga–Zn oxides read 0.45 to 0.75, and no oxide of Hf or Zr could be checked. Other temperatures are nearly unchecked, and the cold values can be much lower still, as Si₃N₄'s was at 100 K.", "at_300_k_w_per_m_k": 0.77, "along_x_y_and_z_at_300_k_w_per_m_k": [0.713, 0.798, 0.798], "by_temperature_w_per_m_k": {"100 K": 0.395, "150 K": 0.538, "200 K": 0.639, "250 K": 0.713, "300 K": 0.77, "400 K": 0.849, "500 K": 0.899, "600 K": 0.932}}, "dielectric_response": {"method": "Perturbation theory in r²SCAN+rVV10 by our DFT code, on a shifted 2×2×2 mesh, with the ions' part from the harmonic modes at Γ. One soft mode can dominate that part in a cell.", "known_error": "These weren't themselves checked against measurements. In 356 oxide cells both constants were a median 2% above those of a method in VASP, whose static constant erred by about 25% against measured oxides. That one was 1.6 to 1.8 times too high for five of nine films with much La or Zr, and only 0.4 to 0.6 of the four highest measured constants, those of Nb₂O₅, SrTa₂O₆, LaLuO₃ and a bismuth borate.", "electronic_dielectric_constant": 2.2, "static_dielectric_constant": 5.0, "mean_born_charges_e": {"K": 1.17, "O": -1.63, "Si": 3.16}}, "run_times": ["r²SCAN+rVV10 relaxation, perturbation theory with a field and Allen–Feldman sums in our DFT code (102 atoms): 490 s on 16 vCPUs (AMD EPYC)."]}